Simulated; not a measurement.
{"formula": "BaAl4", "space_group": "I4/mmm", "property": "surface energy and work function", "of": {"face": "(1 0 1)", "termination": "half a plane of Ba, with Al at 1.06 Å beneath it as cut"}, "method": {"name": "r²SCAN on a slab", "program": "dft", "known_error": "In our r²SCAN tests, work functions were 0.2 eV too low on average and up to 0.7 (37 faces of 16 crystals), and five elements' mean surface energies within 21% of measurement; compounds' are untested."}, "notes": ["The surface stress is rough: in our test on one face of a metal, it went from 0.8 to 1.9 N/m with the mesh and the thickness.", "The cut leaves half of one plane on each side, and a face that ends in a whole plane can have very different values.", "The cut breaks 28.7 Ba–Al (3.50 to 3.64 Å) and 14.3 Al–Al (2.72 to 3.23 Å) bonds per nm², for the two new faces together.", "The slab is bare and stoichiometric. A learned potential (PET-OMat) chose its cut and starting positions, from which r²SCAN relaxed it. A reconstruction may have been missed, and no other thickness was tried."], "values": {"surface_energy_J_per_m2": 0.89, "work_function_eV": 2.42, "tensile_surface_stress_averaged_over_directions_N_per_m": 1.0, "outer_atoms_move_out_from_slab_middle_A": {"Ba": -0.07}}, "structure": {"cell": {"a": 4.57, "c": 11.315}, "sites": [["Ba", "2a", 0, 0, 0], ["Al", "4d", 0, 0.5, 0.25], ["Al", "4e", 0, 0, 0.3805]], "relaxed_in": "r²SCAN", "starting_structure": "a calculated one from the Materials Project", "slab": {"atoms": 40, "thickness_A": 17.0, "surface_cell": {"a": 6.52, "b": 9.14, "gamma": 69.5}}}, "ground_state": {"method": "r²SCAN", "program": "dft", "energy_above_hull_meV_per_atom": 0, "magnetic_order": "none"}, "notes_on_the_results": {"notes": ["Another cut of this face gives 0.95 J/m², as the mean of its two sides."]}, "run_times": {"this_property": ["The learned potential PET-OMat, first guess at the structure, which DFT may not use (5 atoms): 7 s on 4 vCPUs (Intel Xeon).", "The learned potential PET-OMat, screening and relaxations of candidate slabs, 3 runs (at most 112 atoms): from 30 s (1 face) to 2.2 min (13 faces) on 16 vCPUs (Intel Xeon), summing to 3.3 min.", "r²SCAN relaxation in a fixed cell, 5 runs (cell with vacuum): from 11 s (15 atoms, 64 k-points, 4 steps) to 43 s (40 atoms, 24 k-points, 5 steps) on 16 vCPUs (AMD EPYC), summing to 2.5 min.", "r²SCAN single point, 6 runs: from 14 s (10 atoms, 972 k-points) to 47 s (40 atoms, 54 k-points, cell with vacuum) on 16 vCPUs, summing to 3.0 min.", "r²SCAN single point, 4 runs: from 15 s (5 atoms, 12×12×12 k-mesh) to 43 s (5 atoms, 2,304 k-points) on 4 vCPUs (AMD EPYC), summing to 1.9 min.", "Together these used 2.5 vCPU-hours.", "These runs were for 5 cuts of its faces together."]}}